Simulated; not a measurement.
{"step": "Al(CH3CH(CH2)CH3)3* → Al(CH3CH(CH2)CH3)2* + CH3CH(CH2)CH3*", "covered_by": "CH3CH(CH2)CH3*, 3 in the cell, or 1.8 a nm²", "abbreviations": {"CH3CH(CH2)CH3": "isobutyl, C4H9"}, "face": "NiAl(110)", "about": "Part of a network of reactions for the thermal atomic layer deposition of NiAl on itself. The slab was cut from the crystal at rev-vdW-DF2's lattice (a = 2.881 Å), and is 6.2 Å thick, with its lowest 50% of atoms held and Al and Ni outermost. In rev-vdW-DF2 it had the lowest surface energy of 8 endings of 5 low-index faces that aren't polar, each in its smallest cell, at chemical potentials midway between those of the film's equilibria with its two neighbouring solids. In rev-vdW-DF2's tests of this slab with Cl, CO and an adatom, a finer k-mesh than the energies' moved an energy of adsorption by up to 0.02 eV (1.2%), a wider cell (where the site was the same) by 0.01 eV (1.1%), and more held layers by 0.04 eV (2.9%), where the percentages are of those energies' mean size.", "method": "Plane-wave PAW DFT in our DFT code. rev-vdW-DF2 made the structures and vibrations, from starts that learned potentials proposed, and r²SCAN+rVV10, optB88-vdW and RPBE are single points on those structures. optB88-vdW is close kin to rev-vdW-DF2, so their agreement shows little. RPBE has no dispersion, so it binds large fragments too weakly, to the slab and to each other. A star marks what is adsorbed. Energies are electronic, with no zero-point energy unless they say so. PET-MAD ran with D3 dispersion. The slab is Al56Ni56, with its lowest 56 atoms held, in a cell of 1.64 nm² by 25 Å, with a dipole correction. Its k-mesh is 2×2 shifted for structures and 3×3 for energies, which are extrapolated from a Gaussian smearing of 0.2 eV. Each energy had a search for lower electronic states. rev-vdW-DF2's also tested for a magnet, and the other methods have spin only where it found one. In a bond or a structure the slab's atoms are marked (s) and the layer's (l), and z is from the slab's highest atom under the layer alone. Atoms count as bonded within 1.22 times the sum of their covalent radii plus 0.1 Å, and hollows of different stacking aren't told apart. Wavenumbers are with the slab held still, so by the reduced mass the stretch of a bond to one of its atoms is too low, by up to about half where that atom is much the lighter. The layer is held still too, so the stretch of a heavy atom's bond to one of its light atoms can be several times too low. The layer's copies are spectators, and whatever the equation names is added to them. Every structure has that same count, which stay whole on the slab but are arranged anew, and its energy is taken against the layer alone, as its own search arranged it, which needn't be the lowest way. What is added can squeeze the spectators into the rest of a small cell, which can cost more than on a wide face at this coverage. Only a metal atom that is added, bare or in a complex, may bond to spectators, and not if one of its ligands is their like. Any other bond to one counts as another species, and so as another step. Whether such a layer would form, or last at a process's temperature, isn't tested here. Each reactant and product is at its lowest found, in a cell of its own with the whole layer. But Al(CH3CH(CH2)CH3)3* was sought by landing the free molecule, so a lower form may lie behind a barrier. A path may pass through such a form, and the values still count from the given one.", "the_layer_alone_in_rev-vdW-DF2": {"copies_by_their_bonds": {"C to 1 Al": 2, "C to 1 Al and 1 Ni": 1}}, "search": "The learned potential PET-MAD began 18 scans and 40 guesses with the bonds half made, tried tops in 64 further arrangements of the spectators, and refined the lowest. DFT tried 4 of its lowest paths, and a lower one may exist. Moves between sites, of the spectators too, are taken to be faster than the step.", "known_errors": ["Against 15 barriers of small molecules on Ru, Rh, Ir and NiAl, derived from measurements (three are those of functionals that match molecular beams, one of them RPBE), the mean absolute error was 0.41 eV (46% of the mean size) in rev-vdW-DF2, 0.50 (55%) in r²SCAN+rVV10, 0.35 (39%) in optB88-vdW and 0.16 (18%) in RPBE. On average rev-vdW-DF2 put the 7 from the gas 0.56 eV (77%) too low, the 5 splittings on the surface 0.29 eV (31%) too low and the 3 recombinations 0.28 eV (22%) too high. In rev-vdW-DF2, 29 differences between them of over 0.2 eV (0.87 on average) were 58% off, and 86% had the right sign. So rev-vdW-DF2 missed our pass mark (0.2 eV and 25%, with differences under 50% off and 85% right in sign). RPBE met it. Trends between faces are barely tested. No measured case had a halogen, a precursor or a large ligand, or was on Mo or a silicide.", "In all 26 whole reactions that were checked against tabulated enthalpies (of metal halides, carbonyls and RuO₄), all four methods put the way from the gaseous precursor to the film too far uphill, by a mean 1.6 to 1.9 eV a molecule (47% to 57% of the mean size). Their spread doesn't show this error, and how it's shared among the steps is unknown.", "That check is of clean faces. Among spectators only two values were checked, water's binding among O on Ru and CO's barrier to burning among O on Rh (with 0.44 of a layer, against the measured 0.5), and the mean absolute error was 0.18 eV (20% of the mean size) in rev-vdW-DF2, 0.33 (37%) in r²SCAN+rVV10, 0.18 (21%) in optB88-vdW and 0.27 (30%) in RPBE. These are too few for a pass.", "A lower arrangement may exist. A fragment that is no step's reactant has seldom had such a start.", "Of 161 random states and tops on covered faces, a search twice as long from another seed found one lower by over 0.1 eV for 29 (18%), by 1.12 eV at most, and only a higher one for 25. It found one for 1 of the 2 that had none.", "In 14 random cases with no spin in the narrower cells, VASP's r²SCAN+rVV10 gave the saddles' heights over their two ends within 0.008 eV of this program's on average (1.0% of their mean size), and 0.04 eV at worst."], "outcome": "The top is a saddle that was converged on DFT's forces, with a negative curvature along its mode. DFT relaxations from its two sides gave the structures before and after it. Those could stop at 0.05 eV/Å, so either may be a shelf and no true minimum. The Al–C distance is already 2.58 Å in the minimum before this saddle, which is past what counts as a bond. DFT also followed that first stretch, and its top lies 0.01 eV lower in rev-vdW-DF2, though that is no converged saddle.", "top_above_the_reactants_eV": {"covered": {"rev-vdW-DF2": 0.13, "r²SCAN+rVV10": 0.02, "optB88-vdW": 0.27, "RPBE": 0.19, "range": "0.25 eV, 164% of their mean size (0.25 eV without RPBE)"}}, "top_above_the_free_molecule_eV": {"covered": {"rev-vdW-DF2": -1.25, "r²SCAN+rVV10": -1.35, "optB88-vdW": -1.47, "RPBE": 1.24, "range": "2.71 eV, 204% of their mean size (0.22 eV without RPBE)", "signs": "differ, but only by RPBE's"}, "clean": {"rev-vdW-DF2": -1.17, "r²SCAN+rVV10": -1.33, "optB88-vdW": -1.23, "RPBE": 0.86}}, "rise_of_the_top_from_the_clean_face_eV": {"rev-vdW-DF2": -0.08, "r²SCAN+rVV10": -0.02, "optB88-vdW": -0.23, "RPBE": 0.39, "range": "0.62 eV, 344% of their mean size (0.21 eV without RPBE)", "signs": "differ, but only by RPBE's"}, "entrance": "PET-MAD pressed the molecule through the layer onto the slab and lifted it off in several ways, and DFT relaxed only the highest point of the lowest one or two, with the height of its centre held and springs that keep its bonds from stretching far, which can raise it. A point whose layer then moved by over 0.8 Å is passed over, so the easiest way in may be lower. It lay 6.0 Å from the slab, and at -0.11 eV against the free molecule in rev-vdW-DF2. So no clear barrier over the gas was seen, but the potential may hide one further in. The layer moved by up to 0.3 Å in that relaxation, so a point further in may lie higher.", "rates": {"about": "By transition-state theory, at kT/h over the highest in free energy of the top and the two sides, with no tunnelling, diffusion or count of equivalent paths. Where two fragments meet, a constant is per site, and is to be multiplied by both coverages. The adsorbate's atoms vibrate harmonically on a rigid slab, with imaginary modes and those under 50 cm⁻¹ raised to that, which understates the entropy of what is loosely bound. They leave out the layer's own vibrations and the entropy of its arrangements. The products apart have no energy here, so no rise to them is counted.", "°C": [200, 300, 400], "forward": {"rev-vdW-DF2_zero_point_change_to_the_top_eV": 0.01, "rev-vdW-DF2_prefactor_over_the_top_at_300_°C_per_s": "2.5e+12", "log10_rate_constant_per_s": {"rev-vdW-DF2": [10.9, 11.2, 11.4], "r²SCAN+rVV10": [12.0, 12.1, 12.2], "optB88-vdW": [9.4, 10.0, 10.3], "RPBE": [10.3, 10.7, 10.9], "range": [2.6, 2.1, 1.9], "range_without_RPBE": [2.6, 2.1, 1.9]}}, "from_the_gas": {"about": "Of an ideal gas that is trapped at every collision, and then either leaves or takes this step, on 15 sites a nm². It assumes a free way to where the path begins, which may be a ready hole in the layer, so the real chance may be orders of magnitude lower.", "collisions_per_site_and_s_at_10_Pa": [5700.0, 5200.0, 4800.0], "log10_chance_per_collision_if_the_way_in_is_free": {"rev-vdW-DF2": [0.0, 0.0, 0.0], "r²SCAN+rVV10": [0.0, 0.0, 0.0], "optB88-vdW": [0.0, 0.0, 0.0], "RPBE": [-20.7, -18.2, -16.5], "range": [20.7, 18.2, 16.5], "range_without_RPBE": [0.0, 0.0, 0.0]}}}, "in_rev-vdW-DF2": {"apart": {"Al(CH3CH(CH2)CH3)3*": "Al to 1 Al and 1 Ni"}, "along_the_path": {"before": {"eV_against_the_top_on_the_structures_mesh": -0.01, "parting_Al1–C2_Å": 2.58, "bonded": "Al to 2 Al and 2 Ni; C to 1 Ni"}, "top": {"eV_against_the_top_on_the_structures_mesh": 0.0, "parting_Al1–C2_Å": 2.88, "bonded": "Al to 2 Al and 2 Ni; C to 1 Ni"}, "after": {"eV_against_the_top_on_the_structures_mesh": -0.07, "parting_Al1–C2_Å": 3.72, "bonded": "Al to 1 Al and 1 Ni; C to 1 Al and 1 Ni"}}, "at_the_top": {"bonds_to_the_slab_Å": {"Al1–Ni(s)": [2.4, 2.79], "Al1–Al(s)": [2.97, 3.12], "C2–Ni(s)": [2.08]}, "own_bonds_Å": {"C2–C5": 1.55, "C5–C7": 1.52, "C5–C11": 1.53, "Al1–C15": 2.02, "C15–C18": 1.55, "C18–C20": 1.53, "C18–C24": 1.53, "Al1–C28": 2.02, "C28–C31": 1.53, "C31–C33": 1.53, "C31–C37": 1.53}, "bader_charge_e": 0.11, "bader_charges_e": {"Al1": 1.97, "C2": -0.27, "C5": 0.07, "C7": 0.01, "C11": 0.02, "C15": -0.67, "C18": 0.08, "C20": 0.02, "C24": 0.03, "C28": -0.64, "C31": 0.08, "C33": 0.02, "C37": 0.01}, "work_function_eV": {"the_layer_alone": 4.25, "with_it": 4.16}, "wavenumbers_cm-1": "24i 46 54 58 61 73 80 84 96 99 103 117 134 140 154 160 186 223 229 233 248 254 275 279 298 330 336 352 369 379 393 413 419 515 559 577 587 628 647 795 799 804 881 890 895 920 928 933 936 939 942 980 1001 1016 1040 1044 1061 1130 1143 1145 1150 1154 1164 1180 1183 1183 1269 1273 1285 1287 1298 1319 1338 1341 1343 1355 1360 1361 1368 1378 1390 1419 1421 1427 1432 1434 1436 1439 1442 1444 1446 1448 1452 2704 2746 2818 2848 2869 2901 2903 2912 2914 2917 2918 2923 2926 2930 2962 2971 2973 2977 2982 2986 2987 2988 2997 3000 3001 3003 3009", "to_the_nearest_spectators_Å": ["H26–H(l) 2.15", "H40–H(l) 2.33", "H9–H(l) 2.35"], "structure_Å": "Al1 0.00 0.00 2.04; C2 1.79 2.26 2.10; H3 1.27 1.63 2.87; H4 1.19 3.19 2.17; C5 3.19 2.56 2.68; H6 3.84 2.94 1.86; C7 3.88 1.33 3.27; H8 3.35 0.98 4.17; H9 4.92 1.57 3.55; H10 3.91 0.50 2.55; C11 3.10 3.68 3.72; H12 2.70 4.61 3.27; H13 2.43 3.39 4.55; H14 4.09 3.91 4.15; C15 1.17 -1.22 3.14; H16 1.42 -2.15 2.59; H17 2.13 -0.69 3.24; C18 0.60 -1.59 4.54; H19 -0.20 -0.88 4.80; C20 -0.03 -2.98 4.52; H21 -0.51 -3.22 5.47; H22 0.73 -3.75 4.31; H23 -0.79 -3.06 3.72; C24 1.66 -1.46 5.64; H25 2.02 -0.42 5.72; H26 2.53 -2.09 5.43; H27 1.25 -1.75 6.62; C28 -1.27 1.08 3.16; H29 -1.27 2.13 2.80; H30 -0.81 1.13 4.18; C31 -2.72 0.61 3.30; H32 -3.21 0.72 2.30; C33 -3.53 1.49 4.25; H34 -4.58 1.16 4.32; H35 -3.52 2.54 3.93; H36 -3.10 1.45 5.27; C37 -2.85 -0.86 3.69; H38 -2.35 -1.52 2.96; H39 -2.39 -1.05 4.68; H40 -3.90 -1.17 3.74; Al(s) -0.73 2.14 -0.12; Al(s) 1.68 -1.19 -0.10; Ni(s) 1.61 1.37 0.22; Ni(s) -0.67 -0.37 -0.24; H(l) 2.91 -3.95 4.40; H(l) -5.73 -1.45 2.33; H(l) 6.55 3.20 3.99"}}, "notes": ["In RPBE the reactant lies above the free molecule at this structure, so barriers and rates from that state mean little there."], "doubts": ["Some of these results are doubtful; see the notes after them."], "notes_on_the_results": {"doubts": ["In rev-vdW-DF2 1 of 6 starts of Al(CH3CH(CH2)CH3)3* didn't stay as they were. The lowest of those became Al(CH3CH(CH2)CH3)2* + CH3CH(CH2)CH3*, 0.01 eV below the given state, which may be short-lived."]}, "run_times": ["a search for a fragment's layers with the learned potential PET-MAD (255 atoms): 14,221 s on 16 vCPUs (Intel Xeon).", "anneals by molecular dynamics, and relaxations with a learned potential, and not DFT (151 atoms): 78 s on one shared H100.", "relaxations with a learned potential, and not DFT (151 atoms): 2 s on one shared H100.", "rev-vdW-DF2 relaxation of a slab in our DFT code, 5 runs (151 atoms): 219 to 571 s each on 16 vCPUs (AMD EPYC, Intel Xeon).", "rev-vdW-DF2 single point on a slab in our DFT code, with a search for lower electronic states, 3 runs (151 to 191 atoms): 136 to 860 s each on 16 vCPUs (AMD EPYC, Intel Xeon).", "a search for a fragment's poses with the learned potential PET-MAD (152 atoms): 2,747 s on 16 vCPUs (AMD EPYC).", "a search for a step's saddles with the learned potential PET-MAD, 2 runs (152 to 191 atoms): 1,728 to 2,886 s each on 16 vCPUs (AMD EPYC).", "a search for a fragment's poses among spectators with the learned potential PET-MAD (191 atoms): 3,366 s on 16 vCPUs (Intel Xeon).", "rev-vdW-DF2 search for a saddle and its ends in our DFT code, with the learned potential PET-MAD choosing the steps, 2 runs (191 atoms): 754 to 2,848 s each on 16 vCPUs (AMD EPYC, Intel Xeon).", "r²SCAN+rVV10 single point on a slab in our DFT code, with a search for lower electronic states, 2 runs (151 to 191 atoms): 260 to 402 s each on 16 vCPUs (AMD EPYC).", "optB88-vdW single point on a slab in our DFT code, with a search for lower electronic states, 2 runs (151 to 191 atoms): 100 to 206 s each on 16 vCPUs (AMD EPYC, Intel Xeon).", "RPBE single point on a slab in our DFT code, with a search for lower electronic states, 2 runs (151 to 191 atoms): 88 to 95 s each on 16 vCPUs (Intel Xeon).", "rev-vdW-DF2 force constants of an adsorbate by finite differences in our DFT code, 7 runs (191 atoms): 877 to 2,000 s each on 16 vCPUs (AMD EPYC, Intel Xeon)."]}